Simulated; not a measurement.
{"formula": "Y6PtTe5", "space_group": "C2/m", "property": "band gap", "method": {"name": "HSE06, without phonons or spin–orbit coupling, but for the values that name the coupling", "program": "dft", "known_error": "In our tests HSE06 closed several narrow gaps, of up to 0.3 eV, and an optical one of 0.75 eV. A zero can also be false where the real crystal has a lower symmetry."}, "notes": ["The calculation keeps the crystal's symmetry, so it could miss a gap that needs orbitals or charges to order, or atoms to pair."], "structure": {"cell": {"a": 7.55, "b": 13.033, "c": 7.505, "beta": 109.45}, "sites": [["Y", "4i", 0.2199, 0, 0.766], ["Y", "8j", 0.2233, 0.1495, 0.2252], ["Pt", "2a", 0, 0, 0], ["Te", "2d", 0, 0.5, 0.5], ["Te", "4g", 0, 0.3355, 0], ["Te", "4h", 0, 0.1801, 0.5]], "relaxed_in": "r²SCAN+rVV10", "starting_structure": "a calculated one from the Alexandria database"}, "values": {"band_gap_eV": 0.0, "band_gap_with_spin_orbit_eV": 0.0}, "ground_state": {"method": "r²SCAN+rVV10", "program": "dft", "energy_above_hull_meV_per_atom": 0, "band_gap_eV": 0.0, "band_gap_with_spin_orbit_eV": 0.0, "magnetic_order": "none"}, "notes_on_the_results": {"notes": ["The valence and conduction bands overlap, by at least 0.19 eV.", "When HSE06 is made self-consistent with spin–orbit coupling, any gap is still under 0.05 eV."]}, "run_times": {"this_property": ["HSE06 single point with band energies (12 atoms, 36 k-points, bands at 11 k-points): 37 s on 16 vCPUs (AMD EPYC).", "HSE06 single point (12 atoms, 36 k-points): 25 s on 16 vCPUs (AMD EPYC).", "HSE06+SOC single point with band energies (12 atoms, 36 k-points, bands at 2 k-points): 2.3 min on 32 vCPUs (AMD EPYC).", "Together these used 90 vCPU-minutes."]}}